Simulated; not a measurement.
{"formula": "Ca2Au2Bi", "space_group": "Cmmm", "property": "electric field gradients and quadrupole couplings", "method": {"name": "r²SCAN+rVV10", "program": "dft", "known_error": "These runs use's own PAW data, which differ from the ground state's."}, "notes": ["Spin–orbit coupling is left out, which can move the gradients at and beside Au and Bi. In our tests it moved some heavy elements' by next to nothing, and Bi's in Bi₂Se₃ by over half."], "caution": "Some of these results are doubtful; see the notes after them.", "values": {"sites": {"Ca": {"Vzz_1e21_V_per_m2": 0.4, "asymmetry": 0.16, "isotope": "43Ca", "quadrupole_coupling_size_MHz": 0.399, "highest_NQR_line_MHz": 0.085}, "Au": {"Vzz_1e21_V_per_m2": 28.2, "asymmetry": 0.29, "isotope": "197Au", "quadrupole_coupling_size_MHz": 373, "highest_NQR_line_MHz": 189}, "Bi": {"Vzz_1e21_V_per_m2": -58.3, "asymmetry": 0.37, "Vzz_axis": "along a", "isotope": "209Bi", "quadrupole_coupling_size_MHz": 595, "highest_NQR_line_MHz": 98.1}}}, "structure": {"cell": {"a": 4.617, "b": 14.968, "c": 3.591}, "sites": [["Ca", "4i", 0, 0.1301, 0], ["Au", "4j", 0, 0.2998, 0.5], ["Bi", "2c", 0.5, 0, 0.5]], "relaxed_in": "r²SCAN+rVV10", "starting_structure": "a calculated one from the Open Quantum Materials Database"}, "ground_state": {"method": "r²SCAN+rVV10", "program": "dft", "energy_above_hull_meV_per_atom": 0, "magnetic_order": "none"}, "notes_on_the_results": {"notes": ["The gradients are for atoms at rest. Vzz is the tensor's principal value of largest size. A coupling is the size of eQVzz/h, for the isotope's tabulated quadrupole moment Q (Stone, IAEA, INDC(NDS)-0833, 2021, and for Bi arXiv:2503.19488).", "At Bi, a coarser mesh of k-points changes the gradient by 6%.", "By Löwdin's projections in the DFT code, Bi's p orbital along the axis of Vzz holds 1.46 electrons, and the two across it 1.18 each on average. These counts move charge from anions to cations, so they compare only between sites with like neighbours, and to about 0.03 electron. In our tests such counts followed large changes of a gradient, but not always those of about 10%.", "The gradient at Au is less sure than the known error says. Those of linear gold(I) were 11 to 38% too small, and those of square-planar gold(III) up to 1.9 mm/s off, most of all where the measured one is near zero.", "At Ca and Au, a coarser mesh of k-points may change the gradient by up to a quarter, or by 0.04 × 10²¹ V/m² where it is small."]}, "run_times": {"this_property": ["r²SCAN+rVV10 single point with electric field gradients (5 atoms, 3,264 k-points): 3.2 min on 4 vCPUs (Intel Xeon).", "r²SCAN+rVV10 single point with electric field gradients on a coarser k-mesh as a check (5 atoms, 1,500 k-points): 56 s on 4 vCPUs (Intel Xeon).", "r²SCAN+rVV10 single point (5 atoms, 756 k-points): 22 s on 4 vCPUs (AMD EPYC).", "Together these used 18 vCPU-minutes."]}}